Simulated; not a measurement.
{"formula": "C14H12F3NO4", "space_group": "P-1", "property": "band gap", "method": {"name": "HSE06, without phonons or spin–orbit coupling, but for the values that name the coupling", "program": "dft", "known_error": ""}, "notes": ["HSE06's band edges were sought on its k-mesh, at points where the ground state's bands lie at or near their edges, and where its own levels pointed to a narrower gap. So a place that symmetry doesn't fix is usually taken from those bands, and is only rough.", "Coordinates of k are in the reciprocal axes of the conventional cell."], "structure": {"cell": {"a": 7.677, "b": 8.838, "c": 9.947, "alpha": 91.05, "beta": 97.69, "gamma": 100.45}, "sites": [["C", "2i", 0.0374, 0.2876, 0.4848], ["C", "2i", 0.0964, 0.8326, 0.6966], ["C", "2i", 0.1278, 0.8765, 0.8451], ["C", "2i", 0.1506, 0.364, 0.7261], ["C", "2i", 0.1536, 0.3884, 0.5873], ["C", "2i", 0.1711, 0.9057, 0.592], ["C", "2i", 0.276, 0.5109, 0.5478], ["C", "2i", 0.2694, 0.4582, 0.822], ["C", "2i", 0.3102, 0.0367, 0.573], ["C", "2i", 0.3395, 0.7433, 0.1845], ["C", "2i", 0.3636, 0.2129, 0.1553], ["C", "2i", 0.3961, 0.6064, 0.6431], ["C", "2i", 0.3942, 0.5789, 0.7813], ["C", "2i", 0.4536, 0.7743, 0.3205], ["H", "2i", 0.0567, 0.2693, 0.758], ["H", "2i", 0.237, 0.6405, 0.1887], ["H", "2i", 0.2771, 0.5282, 0.4403], ["H", "2i", 0.2713, 0.4399, 0.9295], ["H", "2i", 0.2872, 0.1628, 0.0599], ["H", "2i", 0.2723, 0.8396, 0.158], ["H", "2i", 0.2761, 0.2546, 0.2195], ["H", "2i", 0.378, 0.8046, 0.3989], ["H", "2i", 0.4301, 0.1275, 0.2081], ["H", "2i", 0.418, 0.7231, 0.1046], ["H", "2i", 0.4913, 0.6997, 0.6104], ["H", "2i", 0.5164, 0.6773, 0.3528], ["O", "2i", 0.0836, 0.8279, 0.4752], ["O", "2i", 0.3342, 0.0834, 0.4614], ["O", "2i", 0.4039, 0.0954, 0.6904], ["O", "2i", 0.4922, 0.3384, 0.1183], ["N", "2i", 0.0343, 0.2884, 0.3526], ["F", "2i", 0.0511, 0.7626, 0.9168], ["F", "2i", 0.055, 0.0015, 0.8687], ["F", "2i", 0.301, 0.912, 0.8964]], "relaxed_in": "r²SCAN+rVV10", "starting_structure": "a measured one from the Crystallography Open Database"}, "values": {"band_gap_eV": 3.23, "gap_type": "indirect", "valence_top_at": "zone-boundary point k = (0.5, 0, −0.5)", "conduction_bottom_at": "zone-boundary point k = (0, 0, 0.5)", "least_direct_gap_eV": 3.27, "least_direct_gap_at": "near k = (0.28, 0, −0.39)", "band_gap_with_spin_orbit_eV": 3.23}, "ground_state": {"method": "r²SCAN+rVV10", "program": "dft", "energy_above_hull_meV_per_atom": 291, "band_gap_eV": 2.52, "magnetic_order": "none"}, "notes_on_the_results": {"notes": ["Spin–orbit coupling doesn't change the gap in r²SCAN on this structure, and so is taken not to change HSE06's.", "The remaining notes are on the crystal's structure and ground state.", "Its volume ends 6% smaller than in the measured structure from which it began. The calculation leaves out thermal and zero-point expansion."]}, "run_times": {"this_property": ["HSE06 single point with band energies (68 atoms, 18 k-points, bands at 7 k-points): 70 s on 32 vCPUs (Intel Xeon).", "r²SCAN single point, 2 runs (68 atoms): 12 s (18 k-points) and 29 s (72 k-points) on 16 vCPUs (Intel Xeon).", "r²SCAN single point with band energies, 2 runs (68 atoms, 18 k-points): 26 s (bands at 96 k-points) and 27 s (bands at 45 k-points) on 16 vCPUs.", "r²SCAN+SOC single point with band energies (68 atoms, 18 k-points, with a search for the band edges over many further k-points): 49 s on 16 vCPUs (Intel Xeon).", "Together these used 75 vCPU-minutes.", "Of these, the runs added for a study of the band edges with spin–orbit coupling (methods run: r²SCAN, r²SCAN+SOC) used 38 vCPU-minutes.", "A calculation may also rest on runs that weren't added for it."]}}